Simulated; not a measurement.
{"formula": "InTe", "space_group": "R3m", "property": "point defect", "of": {"defect": "Sb on Te's site", "site": ["Te", "3a", 0, 0, 0.4894]}, "method": {"name": "DD-RSH-CAM supercell at one k-point, with the atoms held where r²SCAN+rVV10 left them after a search in PBEsol, and corrected for its size", "program": "VASP 6.6.1, with our DFT code for the band gap and the permittivities, and pydefect 0.10.1 for the correction", "known_error": "Four deep acceptors' levels were 0.4 to 1.2 eV deeper than measured."}, "notes": ["Only the nearest neighbours are listed, so longer bonds may be left out.", "A shallow level's depth isn't the hybrid's own, since the model takes its mass and permittivity from the study in r²SCAN.", "The remaining notes are on the crystal's structure and ground state.", "Without spin–orbit coupling, a narrow gap in r²SCAN+rVV10 of a compound of Sb, Te, Hg or Tl can be too wide as well as too narrow."], "caution": "Some of these results are doubtful; see the notes after them.", "structure": {"cell": {"a": 4.312, "c": 26.659}, "sites": [["In", "3a", 0, 0, 0], ["In", "3a", 0, 0, 0.1042], ["Te", "3a", 0, 0, 0.2816], ["Te", "3a", 0, 0, 0.4894]], "relaxed_in": "r²SCAN+rVV10", "starting_structure": "a calculated one from the Open Quantum Materials Database"}, "values": {"host_band_gap_eV": 1.25, "stable_charges": [0, -1], "transition_levels": [{"charges": "0/-1", "above_valence_band_eV": 0.03, "below_conduction_band_eV": 1.22, "kind": "shallow acceptor"}]}, "ground_state": {"method": "r²SCAN+rVV10", "program": "our DFT code", "energy_above_hull_meV_per_atom": 0, "magnetic_order": "none"}, "notes_on_the_results": {"notes": ["Charges from +1 to −1 were calculated, in a supercell of 48 atoms whose images lie 12.6 Å apart. There, at one mean-value k-point, away from Γ, VASP relaxed nine defect structures with PBEsol, and then, with r²SCAN+rVV10, the best at each charge that the defect held. A relaxation stops, often at its first step in the second functional, once it is predicted to gain under 4 meV more in the first or 8 meV in the second, and that gain is counted. One that runs out of steps may have up to 50 meV left. The size correction (after Kumagai and Oba) uses a static permittivity of 8.7 to 11.7 by axis. Of two sites it is on the one that is lowest at a charge of −1, by 0.03 eV in PBEsol. Its other charges were started only there, and on another site its levels may differ.", "VASP then ran DD-RSH-CAM on two of the defect's structures and on the perfect cell, with the atoms held. Those are the states that were stable in r²SCAN or might become so, and the hybrid hasn't tested any other charge. The valence-band top is the perfect cell's highest level, moved by r²SCAN's step from its k-point to the true top, and the gap of 1.2 eV is DD-RSH-CAM's by our DFT code. These values leave out spin–orbit coupling, which narrows the ground state's gap by 0.10 eV. DD-RSH-CAM's share of exact exchange falls from 100% at short range to 12% at long range, which is the inverse of the crystal's electronic permittivity, and is half way between at 0.4 Å.", "As the Fermi level rises through the gap, the defect's charge goes from 0 to −1. (0/−1) is shallow: no deeper state of its hole was found, and a hydrogen-like model with a calculated band mass of 0.23 free-electron masses binds it by roughly 0.028 eV. No positive state was found to be stable in the gap.", "Counting from the valence-band top, the study from r²SCAN+rVV10's energies, in HSE06's gap of 1.0 eV, has (0/−1) shallow, about 0.028 eV from the valence-band top by a hydrogen-like model.", "At a charge of −1, it has 3 In at 2.80 Å, where Te had 3 In at 2.85 Å, and lies 0.3 Å off the site.", "In DD-RSH-CAM some of the charge is in a band at a charge of 0, so that state is left out.", "These further numbers aren't settled. A state at a charge of 0 isn't counted, since some of the charge is in a band. If it is counted, then by DD-RSH-CAM's own states, at 0 and −1, (0/−1) lies 0.26 eV above the valence-band top. The energy of so spread a hole depends on the cell. At its one k-point, the perfect crystal's highest filled level lies 0.19 eV below the valence-band top, and the hole gains up to 0.18 eV by exchange with itself."]}, "run_times": {"this_property": ["Our DFT code, r²SCAN DFPT permittivity and Born charges with their ground state (4 atoms, 338 k-points, further k-points of its own for the field's response): 33 s on 16 vCPUs (AMD EPYC).", "Our DFT code, RPA@r²SCAN dielectric matrix at one q-point with its ground state (4 atoms, 4 k-points, 1,284 empty bands, 150 eV screening cutoff): 16 s on 16 vCPUs (Intel Xeon).", "Our DFT code, DD-RSH-CAM single point (4 atoms, 100 k-points): 38 s on 16 vCPUs (Intel Xeon).", "Our DFT code, DD-RSH-CAM's screened stand-in single point with band energies (4 atoms, 100 k-points, bands at 2 k-points): 52 s on 16 vCPUs (Intel Xeon).", "Our DFT code, r²SCAN single point, 2 runs (4 atoms): 6 s (81 k-points) and 9 s (338 k-points) on 4 vCPUs (AMD EPYC).", "Our DFT code, r²SCAN single point with band energies, 2 runs (4 atoms, 196 k-points): 8 s (bands at 9 k-points) and 13 s (bands at 88 k-points) on 4 vCPUs (AMD EPYC).", "Our DFT code, HSE06 single point with band energies (4 atoms, 100 k-points, bands at 2 k-points): 32 s on 16 vCPUs (AMD EPYC).", "Our DFT code, r²SCAN single point with band energies (4 atoms, 196 k-points, bands at 4 k-points): 9 s on 4 vCPUs (Intel Xeon).", "Our DFT code, r²SCAN DFPT Γ-point phonons, permittivity and Born charges with their ground state (4 atoms, 338 k-points, further k-points of its own for the field's response): 52 s on 16 vCPUs (AMD EPYC).", "pydefect, finite-size charge corrections, 9 runs: 2 to 3 s each on 4 vCPUs (AMD EPYC), summing to 22 s.", "Its runs, timed or not, include those on the perfect crystal, and the semilocal search for the defect's structures."]}}